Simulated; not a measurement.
{"formula": "MgAg8Ga2", "space_group": "C2/m", "property": "optical response and colour of a metal", "method": {"name": "r²SCAN", "program": "dft", "known_error": "In our tests on 21 metals, its reflectance near 633 nm missed the measured one by 4 percentage points in the median, but by 19 to 28 in copper, TiN and AuAl₂, and in an earlier test by 38 in VN."}, "notes": ["The spectrum is that of independent particles, without local fields or spin–orbit coupling. The free electrons' damping isn't calculated, but taken as 0.1 eV. The transitions between bands are smeared by 0.1 eV, and their lifetimes, which would smooth peaks and dips, are left out.", "A reflectance is a flat surface's at normal incidence, and the colour is that of its mirror reflection in daylight. They and ε are means over polarisations. The film is free-standing and has that mean ε, and the sunlight is AM1.5G. The sphere is far smaller than the wavelength, and a value for a range is a mean over photon energy.", "r²SCAN puts the filled d bands of Ag too high, so any transitions from them begin too low, in a true metal by some tenths of an eV.", "The lowest plasmon is taken as the first energy at which ε₁ rises through zero with an ε₂ under 2, or under 5 if that zero is sharp. The strongest peak of energy loss can lie far higher. Over 8 eV ε₁ often grazes zero, so the plasmon can be many eV wide, and another zero could have counted. Its energy hasn't been tested against measurement."], "structure": {"cell": {"a": 14.625, "b": 4.144, "c": 6.45, "beta": 106.17}, "sites": [["Mg", "2a", 0, 0, 0], ["Ag", "4i", 0.0945, 0, 0.4607], ["Ag", "4i", 0.1821, 0, 0.9211], ["Ag", "4i", 0.3603, 0, 0.8011], ["Ag", "4i", 0.4523, 0, 0.2687], ["Ga", "4i", 0.2753, 0, 0.3554]], "relaxed_in": "r²SCAN", "starting_structure": "a calculated one from the Alexandria database"}, "values": {"unscreened_plasma_energy_of_free_electrons_eV": 6.91, "least_unscreened_plasma_energy_over_polarisations_eV": 6.52, "polarisation_of_plasmon_and_onset": "in the direction in which the crystal conducts best", "lowest_plasmon_eV": 8.62, "interband_onset_eV": null, "reflectance_percent": {"450 nm": 71, "550 nm": 74, "633 nm": 76, "650 nm": 77}, "permittivity_at_633_nm": {"ε1": -17, "ε2": 13}, "interband_ε2": {"0.5 eV": 99, "0.75 eV": 48, "1 eV": 29, "1.25 eV": 21, "1.5 eV": 17, "2 eV": 13, "3 eV": 6.1, "5 eV": 3.3}, "plasmonic_quality_−ε1/ε2_at_633_nm": 1.3, "colour_CIELAB": {"L*": 89, "a*": 0, "b*": 2, "C*": 2}, "sunlight_absorbed_by_an_opaque_piece_percent": 20, "daylight_through_a_10_nm_film_percent": 28, "width_of_hyperbolic_range_eV": 0.0, "absorption_of_a_small_sphere_in_water_um2_per_um3": {"400 to 700 nm": 17, "700 to 1350 nm": 2.5}, "mean_interband_ε2_from_800_to_2500_nm": 37}, "ground_state": {"method": "r²SCAN", "program": "dft", "energy_above_hull_meV_per_atom": 12, "magnetic_order": "none"}, "notes_on_the_results": {"notes": ["The free electrons' plasma energy is 6.91 eV (7.3 at 39° from a, 6.9 along b and 6.5 at 23° from c). The plasmon is given for light polarised in the direction in which the crystal conducts best. With the transitions between bands, the lowest plasmon lies at 8.62 eV, where that polarisation's ε₁ rises through zero and ε₂, with the free electrons' part, is 2.0.", "For light polarised in the direction in which the crystal conducts best, the ε₂ of the transitions between bands is already over 1 at 0.3 eV, the lowest energy that is looked at, so no onset is given. A clear window, in which it stays under 1 just above the plasmon, is looked for only where the plasmon lies under 5 eV.", "At 633 nm, depending on the polarisation, the reflectance runs from 74 to 77%, a contrast of 3 points.", "The absorption of a small sphere of it in water has no strong, clear peak between 0.5 and 5 eV, but rises to 123 μm² per μm³ by 5 eV. The sphere's plasmon needs ε₁ near −3.5 and a small ε₂."]}, "run_times": {"this_property": ["r²SCAN single point with independent-particle optics (11 atoms, 360 k-points, 180-point k-mesh for the optics, 152 bands, k·p interpolation between the k-points): 60 s on 16 vCPUs (Intel Xeon)."]}}